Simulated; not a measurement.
{"series": "surface segregation, as the face changes (dopant: P; its sublattice: anion sites; crystal: GaAs; cover: none; strain: strained by −3.0% in its plane)", "what_changes": "the face", "about": "These values are gathered from the members' own records, and the series may have further members that aren't given here. A pair of members is compared in the methods that have both. The methods disagree on it if two put it in opposite orders, each by more than any stated margin, and it's otherwise too close to tell if one is within that margin. Signs are counted likewise. A percentage is null where the mean size is within the margin. Agreement between methods doesn't show that they're right.", "quantities": [{"quantity": "the segregation energy from a deep layer to the lowest site in the outermost layer of the atoms that it replaces, with any cover left in place, in eV", "methods_and_checks": ["Plane-wave PAW DFT on slabs in the DFT code, with no zero-point terms. The structures were relaxed with r²SCAN+rVV10, and any other method is a single point on those. This sort of step missed our check against measurements. Against 6 measured segregation enthalpies on Si(001) and Ge(001), r²SCAN+rVV10 was off by 0.29 eV on average (53% of their mean size), and too low in 4. On the same structures the error was 0.30 eV (53%) in HSE06-D3(BJ), 0.26 eV (47%) in rev-vdW-DF2, 0.28 eV (51%) in RPBE. Of 9 differences over 0.3 eV between those cases, r²SCAN+rVV10 had the right sign in 8, and was off by 0.39 eV (72%) on average. The references are all one laboratory's, from growth that may not have reached equilibrium, and no compound was checked. RPBE has no dispersion term, so can put a state that dispersion binds, as it does a large adsorbed molecule, far too high. The methods' agreement is therefore also counted without it. "], "members": [{"member": "(001)-c(4×4)β", "r²SCAN+rVV10": 0.45, "HSE06-D3(BJ)": 0.43, "rev-vdW-DF2": 0.47, "RPBE": 0.48}, {"member": "(110)", "r²SCAN+rVV10": 0.25, "HSE06-D3(BJ)": 0.23, "rev-vdW-DF2": 0.29, "RPBE": 0.28, "ωB97M-V": 0.23}], "agreement": {"margin": 0.03, "all methods but RPBE": {"on_each_member's_sign": {"agree": 2, "disagree": 0}, "on_each_pair's_order": {"agree": 1, "disagree": 0}}, "all methods": {"on_each_member's_sign": {"agree": 2, "disagree": 0}, "on_each_pair's_order": {"agree": 1, "disagree": 0}}, "HSE06-D3(BJ) against r²SCAN+rVV10": {"on_each_member's_sign": {"agree": 2, "disagree": 0}, "on_each_pair's_order": {"agree": 1, "disagree": 0}, "mean_difference": -0.02, "mean_absolute_difference_as_percent_of_the_mean_size": 5.7, "mean_absolute_difference_in_changes_between_members_as_percent_of_their_mean_size": 0.0}, "rev-vdW-DF2 against r²SCAN+rVV10": {"on_each_member's_sign": {"agree": 2, "disagree": 0}, "on_each_pair's_order": {"agree": 1, "disagree": 0}, "mean_difference": 0.03, "mean_absolute_difference_as_percent_of_the_mean_size": 8.6, "mean_absolute_difference_in_changes_between_members_as_percent_of_their_mean_size": 10.0}, "RPBE against r²SCAN+rVV10": {"on_each_member's_sign": {"agree": 2, "disagree": 0}, "on_each_pair's_order": {"agree": 1, "disagree": 0}, "mean_difference": 0.03, "mean_absolute_difference_as_percent_of_the_mean_size": 8.6, "mean_absolute_difference_in_changes_between_members_as_percent_of_their_mean_size": 0.0}}}, {"quantity": "the segregation energy from a deep layer to the lowest site in the second outermost layer of the atoms that it replaces, with any cover left in place, in eV", "methods_and_checks": ["Plane-wave PAW DFT on slabs in the DFT code, with no zero-point terms. The structures were relaxed with r²SCAN+rVV10, and any other method is a single point on those. This sort of step missed our check against measurements. Against 6 measured segregation enthalpies on Si(001) and Ge(001), r²SCAN+rVV10 was off by 0.29 eV on average (53% of their mean size), and too low in 4. On the same structures the error was 0.30 eV (53%) in HSE06-D3(BJ), 0.26 eV (47%) in rev-vdW-DF2, 0.28 eV (51%) in RPBE. Of 9 differences over 0.3 eV between those cases, r²SCAN+rVV10 had the right sign in 8, and was off by 0.39 eV (72%) on average. The references are all one laboratory's, from growth that may not have reached equilibrium, and no compound was checked. RPBE has no dispersion term, so can put a state that dispersion binds, as it does a large adsorbed molecule, far too high. The methods' agreement is therefore also counted without it. "], "members": [{"member": "(001)-c(4×4)β", "r²SCAN+rVV10": 0.1, "HSE06-D3(BJ)": 0.09, "rev-vdW-DF2": 0.12, "RPBE": 0.12}, {"member": "(110)", "r²SCAN+rVV10": 0.01, "HSE06-D3(BJ)": 0.0, "rev-vdW-DF2": 0.02, "RPBE": 0.01, "ωB97M-V": 0.01}], "agreement": {"margin": 0.03, "all methods but RPBE": {"on_each_member's_sign": {"agree": 1, "disagree": 0, "too_close_to_tell": 1}, "on_each_pair's_order": {"agree": 1, "disagree": 0}}, "all methods": {"on_each_member's_sign": {"agree": 1, "disagree": 0, "too_close_to_tell": 1}, "on_each_pair's_order": {"agree": 1, "disagree": 0}}, "HSE06-D3(BJ) against r²SCAN+rVV10": {"on_each_member's_sign": {"agree": 1, "disagree": 0, "too_close_to_tell": 1}, "on_each_pair's_order": {"agree": 1, "disagree": 0}, "mean_difference": -0.01, "mean_absolute_difference_as_percent_of_the_mean_size": 18.2, "mean_absolute_difference_in_changes_between_members_as_percent_of_their_mean_size": 0.0}, "rev-vdW-DF2 against r²SCAN+rVV10": {"on_each_member's_sign": {"agree": 1, "disagree": 0, "too_close_to_tell": 1}, "on_each_pair's_order": {"agree": 1, "disagree": 0}, "mean_difference": 0.015, "mean_absolute_difference_as_percent_of_the_mean_size": 27.3, "mean_absolute_difference_in_changes_between_members_as_percent_of_their_mean_size": 11.1}, "RPBE against r²SCAN+rVV10": {"on_each_member's_sign": {"agree": 1, "disagree": 0, "too_close_to_tell": 1}, "on_each_pair's_order": {"agree": 1, "disagree": 0}, "mean_difference": 0.01, "mean_absolute_difference_as_percent_of_the_mean_size": 18.2, "mean_absolute_difference_in_changes_between_members_as_percent_of_their_mean_size": 22.2}}}]}